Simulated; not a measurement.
{"formula": "ErMnO3", "space_group": "Pnma", "property": "magnetic ground state among collinear orders", "method": {"name": "r²SCAN+U (U = 1.7 eV on Mn)", "program": "our DFT code", "known_error": "On oxides and halides with a U in our tests, it told rightly whether a magnet has a net moment or is an antiferromagnet in 158 of 184, missed measured ordered moments by 0.3 μB on average, and gave an order to 10 of 11 that really have none. Its competing phases and elements may have used one too. Put on one zero, their energies agreed within 0.13 meV per atom in nine of ten, but about one magnetic run in fifty ended in another state."}, "notes": ["The moments are spins alone, and a site's is that within a sphere whose radius is about 0.4 of its atom's shortest bond.", "A label such as O2 counts that element's sites, in the structure's order.", "A real form can lie above another if it is made at high pressure or temperature. DFT can also misrank two forms, as r²SCAN puts rutile above anatase, and hcp Co above bcc.", "Er is calculated as trivalent, with its 4f electrons held in the core, so their moment and levels are left out. Its PAW file is pslibrary's, regenerated with an added f projector that was set by agreement with VASP.", "In our tests on oxides, the gap in r²SCAN with a U missed measured ones by 0.5 eV on average, and was about as often too wide as too narrow."], "caution": "Some of these results are doubtful; see the notes after them.", "structure": {"cell": {"a": 5.8, "b": 7.338, "c": 5.226}, "sites": [["Er", "4c", 0.0853, 0.25, 0.4809], ["Mn", "4a", 0, 0, 0], ["O", "4c", 0.4568, 0.25, 0.6209], ["O", "8d", 0.1719, 0.5568, 0.699]], "relaxed_in": "r²SCAN+U (U = 1.7 eV on Mn)", "starting_structure": "a calculated one from the Materials Project"}, "values": {"magnetic_order_without_4f_moments": "ferromagnetic", "kind_of_order_is_decided_in_this_method": true, "net_moment_without_4f_moments_μB_per_formula_unit": 4.0, "magnetisation_without_4f_moments_T": 0.84, "site_moments_without_4f_moments_μB": {"Mn": 3.34, "O2": 0.04}, "list_of_orders": [{"order": "parallel spins", "energy_meV_per_magnetic_atom": 0}, {"order": "spins opposed in half of the Mn–Mn pairs at 3.67 Å, none at 3.90 Å and none at 5.23 Å", "energy_meV_per_magnetic_atom": 2.2}, {"order": "spins opposed in all of the Mn–Mn pairs at 3.67 Å, none at 3.90 Å and none at 5.23 Å", "energy_meV_per_magnetic_atom": 4.1}, {"order": "spins opposed in none of the Mn–Mn pairs at 3.67 Å, 1/4 at 3.90 Å and half at 5.23 Å", "energy_meV_per_magnetic_atom": 7.0}, {"order": "spins opposed in none of the Mn–Mn pairs at 3.67 Å, all at 3.90 Å and none at 5.23 Å", "energy_meV_per_magnetic_atom": 34}]}, "ground_state": {"method": "r²SCAN+U", "program": "our DFT code", "energy_above_hull_meV_per_atom": 21}, "notes_on_the_results": {"notes": ["By their coarse meshes of k-points, the list's energies can be several meV off.", "The crystal lies 21 meV per atom above another structure of this formula, a measured one (COD 2200261) in space group P6_3cm.", "The pairs that O bridges at over 140° are Mn–O–Mn at 3.90 Å (143°).", "This is the lowest state found from 18 collinear starts. The list's distances and energies, per Mn, are from rougher runs with fewer k-points, on the structure relaxed from parallel spins. With the two compared states relaxed and with the full k-points, the best other state of short period lies 3.9 meV per Mn higher. An order that turns over less often, as with two layers up and two down, lies closer to parallel spins, at +2.2 meV per Mn with the full k-points, but isn't counted as the best other state. The gap depends on the magnetic order: on the k-points of the final runs in r²SCAN+U, an order with opposed spins at +3.9 meV per Mn has a gap about 0.8 eV wider than the given order's. The list leaves out further states, from +13.2 up.", "The electrons with a U may settle in several states, and this is the lowest that a search found in this cell."]}}